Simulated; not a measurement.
{"formula": "CrTa3(PO4)6", "space_group": "R3", "property": "electronic permittivity and Born charges", "method": {"name": "HSE06 perturbation theory, with the ions held, on the structure from r²SCAN+U (U = 1 eV on Cr), in its magnetic order", "program": "dft", "known_error": "In our tests of HSE06 on 15 magnetic insulators, beside four in which it gave no value or didn't finish, the electronic permittivity was typically 6% from the measured one, and no crystal's mean error was much over 10%, except in two compounds of Eu, whose values were 20 and 51% too high."}, "notes": ["The indices and the reflectance, at normal incidence, hold well below the gap and above the vibrations, and the polarisability is by Clausius and Mossotti's relation. A single permittivity is a mean over directions, and the single index and the reflectance follow from the mean electronic permittivity. The principal indices are listed lowest first, and the birefringence is their spread.", "Tensors have x along a and y in the plane of a and b, and a Born tensor is that of the atom at its site's listed position, with a row for each direction of the field. An element's sites are numbered in the structure's order.", "The structure's stability wasn't tested in HSE06.", "The values leave out spin–orbit coupling.", "The remaining notes are on the crystal's structure and ground state.", "In our tests on oxides, the gap in r²SCAN with a U missed measured ones by 0.5 eV on average, and was about as often too wide as too narrow.", "r²SCAN+U can choose the wrong magnetic order, or give one to a crystal that really has none."], "caution": "The crystal's structure or ground state is in some doubt; see the notes after the results.", "structure": {"cell": {"a": 8.597, "c": 22.245}, "sites": [["Cr", "3a", 0, 0, 0.0007], ["Ta", "3a", 0, 0, 0.2158], ["Ta", "3a", 0, 0, 0.4986], ["Ta", "3a", 0, 0, 0.7132], ["P", "9b", 0.0041, 0.2795, 0.104], ["P", "9b", 0.0078, 0.7176, 0.6073], ["O", "9b", 0.0115, 0.8194, 0.2649], ["O", "9b", 0.0155, 0.8235, 0.5504], ["O", "9b", 0.0492, 0.2107, 0.7608], ["O", "9b", 0.0576, 0.2098, 0.0511], ["O", "9b", 0.1525, 0.4749, 0.1158], ["O", "9b", 0.1608, 0.4725, 0.8289], ["O", "9b", 0.1818, 0.7223, 0.6156], ["O", "9b", 0.1749, 0.7113, 0.3272]], "relaxed_in": "r²SCAN+U (U = 1 eV on Cr)", "starting_structure": "a guess, made by putting other elements into another crystal's structure, and relaxing or resizing it with learned potentials"}, "values": {"electronic_permittivity": 2.96, "refractive_index": 1.72, "principal_refractive_indices": [1.702, 1.727, 1.727], "birefringence": 0.025, "reflectance_below_the_gap": 0.07, "electronic_polarisability_Å3_per_formula_unit": 44.7, "electronic_permittivity_tensor": [[2.98, 0, 0], [0, 2.98, 0], [0, 0, 2.9]], "born_charges_e": [{"site": "Cr", "mean": 3.78, "tensor": [[3.82, -0.14, 0], [0.14, 3.82, 0], [0, 0, 3.71]]}, {"site": "Ta1", "mean": 6.87, "tensor": [[6.98, -0.18, 0], [0.18, 6.98, 0], [0, 0, 6.65]]}, {"site": "Ta2", "mean": 6.82, "tensor": [[6.88, -0.01, 0], [0.01, 6.88, 0], [0, 0, 6.7]]}, {"site": "Ta3", "mean": 6.86, "tensor": [[6.85, -0.48, 0], [0.48, 6.85, 0], [0, 0, 6.88]]}, {"site": "P1", "mean": 4.59, "tensor": [[4.68, 0.06, 0.71], [-0.41, 4.84, -0.06], [1.21, 0.61, 4.27]]}, {"site": "P2", "mean": 4.55, "tensor": [[4.16, 0.04, 0.33], [-0.49, 5.1, 0.25], [0.78, 0.89, 4.4]]}, {"site": "O1", "mean": -2.36, "tensor": [[-2.35, 1.74, -0.88], [1.44, -2.99, 1.09], [-0.88, 1.36, -1.74]]}, {"site": "O2", "mean": -2.19, "tensor": [[-1.47, 0.68, -0.8], [0.86, -2.48, 1.44], [-0.89, 1.18, -2.61]]}, {"site": "O3", "mean": -2.37, "tensor": [[-1.51, 1.1, 0.51], [1.05, -3.82, -1.26], [0.74, -1.66, -1.77]]}, {"site": "O4", "mean": -1.78, "tensor": [[-1.43, 0.38, 0.45], [0.56, -1.83, -0.9], [0.45, -0.79, -2.07]]}, {"site": "O5", "mean": -2.35, "tensor": [[-1.51, -1.05, -0.6], [-1.03, -3.76, -1.28], [-0.76, -1.5, -1.79]]}, {"site": "O6", "mean": -2.19, "tensor": [[-1.58, -0.82, -0.9], [-0.76, -2.38, -1.57], [-0.6, -1.3, -2.61]]}, {"site": "O7", "mean": -1.84, "tensor": [[-2.99, 0.17, -0.72], [0.39, -1.13, 0.1], [-1.09, -0.02, -1.4]]}, {"site": "O8", "mean": -2.19, "tensor": [[-2.82, 0, -1.55], [0.14, -1.08, 0.14], [-1.61, 0.05, -2.66]]}]}, "ground_state": {"method": "r²SCAN+U", "program": "dft", "energy_above_hull_meV_per_atom": 0, "magnetic_order": "ferromagnetic", "kind_of_order_is_decided_in_this_method": false}, "notes_on_the_results": {"notes": ["The remaining notes are on the crystal's structure and ground state.", "The magnetic order is undecided, since the lowest states are too close to rank with confidence. The spins lie 8.6 Å or more apart and hardly couple, so they would be paramagnetic at all but the lowest temperatures."]}, "run_times": {"this_property": ["HSE06 single point (34 atoms, 9 k-points, spin-polarised): 1.7 min on 16 vCPUs (Intel Xeon).", "HSE06 DFPT permittivity and Born charges with their ground state (34 atoms, 9 k-points, further k-points of its own for the field's response, spin-polarised): 9.0 min on 32 vCPUs (Intel Xeon).", "Together these used 5.3 vCPU-hours."]}}